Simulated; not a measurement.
{"formula": "ScTaO4", "space_group": "P2/c", "property": "point defect", "of": {"defect": "Pr on Sc's site"}, "method": {"name": "HSE06 supercell at one k-point, with the atoms relaxed from where r²SCAN left them after a search in PBEsol, and corrected for its size, with r²SCAN's changes of energy in a larger supercell of 240 atoms, with the 4f electrons of Pr held in the core, as many as Pr³⁺ has", "program": "VASP 6.6.1, with our DFT code for the band gap and the permittivities, and pydefect 0.10.1 for the correction", "known_error": "This sort of defect wasn't checked systematically, but donors' levels deeper than 0.1 eV were 0.3 eV from measured ones on average, and anion vacancies' 0.5 eV; any level at which the 4f shell of Pr gains or loses an electron is missing, and so is any charge that needs one; those tests had no larger supercell and no relaxation in the hybrid."}, "notes": ["Charges from +4 to −2 were calculated, in a supercell of 96 atoms whose images lie 11.2 Å apart. There, at one mean-value k-point, away from Γ, VASP relaxed 45 defect structures with PBEsol, and then, with r²SCAN, the best at each charge that the defect held. A relaxation stops, often at its first step in the second functional, once it is predicted to gain under 4 meV more in the first or 8 meV in the second, and that gain is counted. One that runs out of steps may have up to 50 meV left. The size correction (after Kumagai and Oba) uses a static permittivity of 19 to 28 by axis.", "The 4f electrons of Pr are held in the core, so any band edge, level or trapping that they would bring is left out.", "An electron that might trap itself beside it wasn't sought. This Pr has no valence electron left to give once the defect's charge is 0, so at +4 the further holes are on the host's atoms, some of which may have formed a new bond. Only the nearest neighbours are listed, so longer bonds may be left out.", "The remaining notes are on the crystal's structure and ground state.", "In a wide-gap oxide of Ti, V, Nb, Ta, Mo or W, the gap in r²SCAN is typically 0 to 15% below the measured edge of absorption, by our tests."], "caution": "Some of these results are doubtful; see the notes after them.", "structure": {"cell": {"a": 4.806, "b": 5.69, "c": 5.111, "beta": 91.41}, "sites": [["Sc", "2e", 0, 0.177, 0.25], ["Ta", "2f", 0.5, 0.6777, 0.25], ["O", "4g", 0.2358, 0.1159, 0.5944], ["O", "4g", 0.2824, 0.3932, 0.0646]], "relaxed_in": "r²SCAN", "starting_structure": "a calculated one from the Materials Project"}, "values": {"host_band_gap_eV": 5.82, "stable_charges": [4, 0], "transition_levels": [{"charges": "+4/0", "above_valence_band_eV": 0.74, "below_conduction_band_eV": 5.08}]}, "ground_state": {"method": "r²SCAN", "program": "our DFT code", "energy_above_hull_meV_per_atom": 0, "magnetic_order": "none"}, "notes_on_the_results": {"notes": ["VASP then relaxed the perfect cell and five of the defect's structures in HSE06, on the same lattice. The perfect cell's atoms moved by up to 0.01 Å, which gained 0.06 eV, and the defect's structures were given the same moves beforehand. The valence-band top is the perfect cell's highest level, moved by r²SCAN's step from its k-point to the true top. The gap of 5.82 eV is HSE06's by our DFT code on r²SCAN's structure, plus the 0.02 eV by which relaxing widened it at the cell's k-point. These values leave out spin–orbit coupling, which hardly changes the ground state's gap.", "With r²SCAN, VASP also relaxed the states that are stable or nearly so in a larger supercell, of 240 atoms whose images lie 15.4 Å apart, and corrected them likewise. That changed their energies by +0.31 eV at +4, +0.08 eV at +2, −0.08 eV at +1 and −0.08 eV at 0. HSE06 wasn't run in that cell, and its energies at those charges are given the same changes.", "As the Fermi level rises through the gap, the defect's charge goes from +4 to 0. (+4/0) lies 0.74 eV above the valence-band top and 5.08 eV below the conduction-band bottom. It takes more than one electron at once (negative U), and there the charge +3 lies 0.27 eV higher, +2 lies 0.24 eV higher and +1 lies 0.30 eV higher. No negative state was found to be stable in the gap.", "Counting from the valence-band top, the study from r²SCAN's energies, in HSE06's gap of 5.80 eV on r²SCAN's structure, has (+4/0) unsettled at 0.66 eV.", "At a charge of 0, it has 6 O at 2.21 to 2.42 Å, where Sc had 6 O at 2.08 to 2.18 Å. At a charge of +4, it has 6 O at 2.20 to 2.50 Å, where Sc had 6 O at 2.08 to 2.18 Å, and lies 0.3 Å off the site, and one O atom has moved 1.6 Å off its site.", "At a charge of +2 it can rearrange, but the best such structure that was found misses being stable by 0.24 eV where it comes nearest: it has 6 O at 2.17 to 2.46 Å, where Sc had 6 O at 2.08 to 2.18 Å, and lies 0.4 Å off the site, and 2 O atoms have moved 0.7 Å off their sites.", "The defect's own relaxation in HSE06 gained 0.10 eV at +4, 0.10 eV at +3, 0.05 eV at +2, 0.04 eV at +1 and 0.03 eV at 0.", "The following capture's numbers are only for information, and aren't settled, since one of its two states isn't counted as stable. At a charge of +4 the defect can capture an electron from the conduction-band bottom, which frees 4.81 eV. The atoms then move, by 8.1 amu^½ Å in mass-weighted distance, and give 3.53 eV to phonons, so the emission peaks at 1.28 eV. Of that relaxation, 0.18 eV is the correction for the cell's size, mostly for the ions' polarisation beyond it. The motion and its forces are only those within the cell. By the forces that set off that motion, the phonons' mean energy is 42 meV, and so the Huang–Rhys factor is 85. That makes the band 0.90 eV wide at half its height in the cold, and 1.11 eV at 300 K. The two states' parabolas cross 0.12 eV up, which is the classical barrier to capture without light. Any error in HSE06's gap passes into these energies. This capture is at the level (+4/+3), 1.01 eV above the valence-band top and 4.81 eV below the conduction-band bottom. That isn't among the levels above, since the state at a charge of +3 misses being stable by 0.27 eV where it comes nearest. In that state, with one unpaired electron and 71% of the atoms' spin on one O, it has 6 O at 2.23 to 2.43 Å, where Sc had 6 O at 2.08 to 2.18 Å, and 3 O atoms have moved 0.6 to 0.8 Å off their sites.", "In the study in r²SCAN, the last hole at a charge of +4 is bound hardly more deeply, if at all, than one that traps itself in the perfect crystal, which gains 0.59 eV with its self-interaction avoided. So it may belong or pass to the host, and that charge may not be stable. In such a compound of Ta, HSE06's gap may be too wide as well as too narrow, and the levels' depths err with it.", "The remaining notes are on the crystal's structure and ground state.", "Learned potentials relaxed some other structures of this formula and put them higher, and DFT didn't calculate them, so one may still be lower."]}, "run_times": {"this_property": ["Our DFT code, r²SCAN single point (12 atoms, 72 k-points): 14 s on 4 vCPUs (AMD EPYC 7R43).", "Our DFT code, HSE06 single point with band energies (12 atoms, 40 k-points, bands at 13 k-points): 68 s on 16 vCPUs (AMD EPYC).", "Our DFT code, r²SCAN single point with band energies (12 atoms, 144 k-points, bands at 4 k-points): 10 s on 4 vCPUs (AMD EPYC).", "Our DFT code, r²SCAN DFPT Γ-point phonons, permittivity and Born charges with their ground state (12 atoms, 72 k-points, further k-points of its own for the field's response): 18 s on 16 vCPUs (AMD EPYC).", "pydefect, finite-size charge corrections, 61 runs: 2 to 6 s each on 4 vCPUs, summing to 2.4 min.", "Its runs, timed or not, include those on the perfect crystal, and the semilocal search for the defect's structures."]}}